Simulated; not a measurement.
{"formula": "NbAu2", "space_group": "P6/mmm", "property": "relaxed structure and ground state", "method": {"name": "revPBE+D3", "program": "dft", "in_general": "The crystal is relaxed with density functional theory in a plane-wave PAW code, using revPBE+D3, with spin. That is revPBE, a GGA functional, with the D3(BJ) correction for dispersion forces. DFT starts from a learned potential's guess (PET-MAD or PET-OMat) where that lies near the starting structure, and from the starting structure too where the guess goes far. A few collinear magnetic orders are tried wherever a moment survives, and the relaxation keeps the starting symmetry unless such an order lowers it. All this is at 0 K, for perfectly ordered crystals, without zero-point energy, spin–orbit coupling or a Hubbard U."}, "values": {"volume_Å3_per_atom": 16.63, "density_g_per_cm3": 16.21, "formation_energy_eV_per_atom": -0.169, "band_gap_eV": 0.0, "magnetic_order": "none"}, "structure": {"cell": {"a": 4.606, "c": 2.715}, "sites": [["Nb", "1a", 0, 0, 0], ["Au", "2d", "1/3", "2/3", 0.5]], "relaxed_in": "revPBE+D3", "starting_structure": "a measured one from the Crystallography Open Database", "before_relaxation": {"space_group": "P6/mmm", "cell": {"a": 4.61, "c": 2.72}, "sites": [["Nb", "1a", 0, 0, 0], ["Au", "2d", "1/3", "2/3", 0.5]]}}, "measured": ["Measured at an unlisted temperature: a = 4.610 Å and c = 2.720 Å (Naturwissenschaften 47, 512, 1960; COD 1510446). The relaxed volume is 0.4% smaller."], "notes_on_the_results": {"notes": ["Relaxed NbAu₂: space group P6/mmm, 3 atoms in the primitive cell, 16.63 Å³ per atom, 16.21 g/cm³", "Neighbours: Nb has 2 Nb at 2.72 Å and 12 Au at 2.99 Å. Au has 5 Au (3 at 2.66 and 2 at 2.72 Å) and 6 Nb at 2.99 Å.", "Formation energy: −0.169 eV per atom, from bcc Nb (space group Im-3m) and fcc Au (space group Fm-3m).", "Magnetism: no moments. No lower state came from starting with parallel spins. The first, coarse run had moments, which died in the relaxation.", "Band gap (revPBE+D3): none, so it is a metal. The density of states at the Fermi level, averaged over about 0.1 eV, is 0.29 per eV per atom."]}, "run_times": {"this_calculation": ["revPBE+D3 single point, 4 runs (3 atoms): from 4 s (832 k-points, light settings) to 7 s (200 k-points, spin-polarised) on 4 vCPUs, summing to 20 s.", "revPBE+D3 relaxation, 3 runs (3 atoms, 6 steps): from 9 s to 22 s (both of those: 896 k-points, spin-polarised) on 4 vCPUs, summing to 44 s.", "revPBE+D3 single point with band energies (3 atoms, 1,134 k-points, bands at 320 k-points): 6 s on 4 vCPUs (AMD EPYC).", "s-dftd3, D3 dispersion energies at several volumes (3 atoms): 1 s on 4 vCPUs (AMD EPYC).", "Together these used 4.7 vCPU-minutes."]}}